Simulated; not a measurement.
{"pair": "Be–Rh", "atomic_numbers": [4, 45], "series": ["Short-range repulsion between Be and another atom", "Short-range repulsion between Rh and another atom"], "about": "The energy of two neutral atoms as they're pushed together, over that of the separate atoms in the same method. It sets how an ion scatters and slows in plasma etching, sputtering and implantation. Each value is that of the lowest electronic state found with the nuclei at rest. A real collision can be too fast to stay in that state, and can eject electrons, and in a solid the neighbours change the last few eV.", "method": "All-electron calculations in PySCF, spin-unrestricted, with scalar relativity (spin-free X2C), Gaussian nuclei, density fitting and no spin–orbit coupling. The basis is Dyall's uncontracted all-electron triple-zeta one, to which we added even-tempered diffuse functions, and d and f functions in its gaps. It has no counterpoise correction. Of the functionals, r²SCAN is the main one, and only ωB97M-V has a term for dispersion.", "search": "At each distance r²SCAN searched the spins and the numbers of filled σ, π, δ and φ orbitals, in the like double-zeta basis, with real orbitals and the symmetry C2v. It moved one electron at a time, tried the neighbouring distances' configurations and orbitals, and tried opposite spins on the two atoms. The other methods ranked up to twelve of its configurations within 2 eV of its lowest, in that basis. Its own lowest few and each of theirs were then run in the triple-zeta basis, where each method gives its lowest. They all start from r²SCAN's orbitals, so they can miss a state that it puts higher or lacks, as where Hartree–Fock would part the two spins further, or slide into another of the same symmetry. No solution's stability was tested, so one may be a saddle point, and too high. For each free atom, up to eight within 2 eV were run in every method. A d-block atom was also run from every high-spin filling of its s and d orbitals, and of their hybrids. Under about 100 eV, Hartree–Fock then made a like search of its own for the pair, and gives the lower of its two results. MP2 and CCSD(T) weren't run on that search's states.", "correlated_methods": "CCSD(T) is unrestricted MP2 in the triple-zeta basis, plus the difference between CCSD(T) and MP2 in the double-zeta one, without its highest empty orbitals. For the pair it's the lowest over the configurations that are lowest in r²SCAN, ωB97M-V or MP2. A run with an amplitude over 0.6 has broken down, and isn't counted, for the pair or for an atom. CCSD(T) also needs the same Hartree–Fock determinant in both bases. So under 100 eV it isn't given where a jump in the difference between their MP2 correlation energies suggests otherwise, as at about 0.2% of points. MP2 and CCSD(T) correlate the outer 31 of the 49 electrons, and are given only at distances where a gap still lies between those and the rest. In MP2 tests of four heavy pairs that freeze shallow shells, that raised the repulsion by up to 4% at 20 to 110 eV, and by up to 16% at a few eV.", "formulas": "ZBL, Kr–C and Molière aren't calculations of this pair. They're the general screened Coulomb formulas that simulators of sputtering and implantation use, with the last two on Firsov's screening length, as in SDTrimSP's manual (Mutzke et al., report IPP 2019-02).", "numerical_checks": "A sample of 89 pairs was searched again, about twice as widely. Atoms with open d shells are the hardest to search, and there is one such atom in 39 of those pairs, and two in 14. Of the sample's 1845 distances, the second search was over 0.05 eV lower at 5 (at worst by 0.08 eV, for Mg–La at 2.2 Å, or 4% of its energy of 2.11 eV), and the first at 4 (at worst by 0.12 eV, for Br–Zr at 2 Å, or 7.1% of its energy of -1.67 eV). At 24 test geometries of 12 pairs, a much finer grid, exact integrals on the same density, and dropping fewer nearly dependent functions each moved r²SCAN's repulsion by at most 0.004 eV, and at most 0.7%.", "lab_check": "This sort of pair hasn't been checked against measurements, which we have only for pairs of noble gases. Pairs of noble gases missed our check against 26 curves of 14 pairs, which were fitted to the scattering of fast beams between 1954 and 1974, and mostly come from one review (Leonas, Sov. Phys. Usp. 15, 266 (1973)). At the middles of those curves, from 0.4 to 78 eV, r²SCAN's closest approach is off by a mean 5.4% (the mark was 5%, the signed mean is +3.7% and the worst 13%), CCSD(T)'s by 5.4% and the ZBL formula's by 9.7%. In its changes between pairs, of a mean 0.61 Å, r²SCAN is off by 21% (the mark was a third), with the right sign in 219 of the 222 over 0.1 Å.", "free_atoms_in_r²SCAN": {"Be": {"spin": 0, "highest_filled_level_eV": -5.75}, "Rh": {"spin": 3, "highest_filled_level_eV": -4.94, "spin_in_other_methods": {"LDA": 1, "MP2": 1}}}, "energies_eV": [{"distance_Å": 0.125, "r²SCAN": 8312.2, "LDA": 8307.6, "PBE0": 8311.1, "ωB97M-V": 8312.3, "Hartree–Fock": 8314.6, "MP2": 8311.4, "CCSD(T)": 8312.4, "ZBL": 8590.7, "Kr–C": 8475.8, "Molière": 8115.4}, {"distance_Å": 0.15, "r²SCAN": 6016.0, "LDA": 6011.7, "PBE0": 6015.1, "ωB97M-V": 6016.1, "Hartree–Fock": 6018.4, "MP2": 6014.9, "CCSD(T)": 6015.9, "ZBL": 6242.5, "Kr–C": 6148.7, "Molière": 5897.1}, {"distance_Å": 0.2, "r²SCAN": 3538.8, "LDA": 3533.8, "PBE0": 3538.1, "ωB97M-V": 3539.2, "Hartree–Fock": 3542.6, "MP2": 3538.1, "CCSD(T)": 3539.2, "ZBL": 3621.2, "Kr–C": 3576.4, "Molière": 3453.1}, {"distance_Å": 0.25, "r²SCAN": 2289.4, "LDA": 2284.0, "PBE0": 2289.2, "ωB97M-V": 2290.2, "Hartree–Fock": 2295.3, "MP2": 2289.8, "CCSD(T)": 2291.0, "ZBL": 2279.5, "Kr–C": 2268.2, "Molière": 2222.1}, {"distance_Å": 0.3, "r²SCAN": 1530.3, "LDA": 1525.7, "PBE0": 1530.2, "ωB97M-V": 1530.8, "Hartree–Fock": 1535.3, "MP2": 1530.3, "CCSD(T)": 1531.4, "ZBL": 1515.6, "Kr–C": 1521.3, "Molière": 1524.8}, {"distance_Å": 0.35, "r²SCAN": 1044.4, "LDA": 1040.6, "PBE0": 1044.3, "ωB97M-V": 1044.7, "Hartree–Fock": 1048.1, "MP2": 1043.8, "CCSD(T)": 1044.7, "ZBL": 1049.0, "Kr–C": 1061.3, "Molière": 1095.4}, {"distance_Å": 0.4, "r²SCAN": 730.6, "LDA": 727.2, "PBE0": 730.5, "ωB97M-V": 730.9, "Hartree–Fock": 733.6, "MP2": 729.8, "CCSD(T)": 730.6, "ZBL": 749.2, "Kr–C": 762.6, "Molière": 813.6}, {"distance_Å": 0.45, "r²SCAN": 524.5, "LDA": 521.3, "PBE0": 524.5, "ωB97M-V": 524.8, "Hartree–Fock": 527.2, "MP2": 523.6, "CCSD(T)": 524.5, "ZBL": 548.8, "Kr–C": 561.0, "Molière": 619.5}, {"distance_Å": 0.5, "r²SCAN": 385.8, "LDA": 382.8, "PBE0": 385.8, "ωB97M-V": 386.1, "Hartree–Fock": 388.4, "MP2": 385.1, "CCSD(T)": 385.9, "ZBL": 410.6, "Kr–C": 420.6, "Molière": 480.5}, {"distance_Å": 0.6, "r²SCAN": 220.8, "LDA": 217.8, "PBE0": 220.8, "ωB97M-V": 221.2, "Hartree–Fock": 223.5, "MP2": 220.3, "CCSD(T)": 221.1, "ZBL": 241.6, "Kr–C": 247.7, "Molière": 300.9}, {"distance_Å": 0.7, "r²SCAN": 130.8, "LDA": 127.9, "PBE0": 130.8, "ωB97M-V": 131.1, "Hartree–Fock": 133.6, "MP2": 130.4, "CCSD(T)": 131.2, "ZBL": 149.6, "Kr–C": 153.2, "Molière": 195.4}, {"distance_Å": 0.8, "r²SCAN": 77.57, "LDA": 74.81, "PBE0": 77.55, "ωB97M-V": 77.84, "Hartree–Fock": 80.59, "MP2": 77.18, "CCSD(T)": 78.01, "ZBL": 96.27, "Kr–C": 98.35, "Molière": 130.0}, {"distance_Å": 0.9, "r²SCAN": 45.72, "LDA": 43.2, "PBE0": 45.78, "ωB97M-V": 45.99, "Hartree–Fock": 49.04, "MP2": 45.22, "CCSD(T)": 46.2, "ZBL": 63.8, "Kr–C": 65.06, "Molière": 88.01}, {"distance_Å": 1.0, "r²SCAN": 26.69, "LDA": 24.44, "PBE0": 26.83, "ωB97M-V": 26.98, "Hartree–Fock": 30.18, "MP2": 26.28, "CCSD(T)": 27.27, "ZBL": 43.29, "Kr–C": 44.06, "Molière": 60.37}, {"distance_Å": 1.1, "r²SCAN": 15.42, "LDA": 13.37, "PBE0": 15.58, "ωB97M-V": 15.65, "Hartree–Fock": 18.93, "MP2": 14.95, "CCSD(T)": 16.03, "ZBL": 29.95, "Kr–C": 30.4, "Molière": 41.84}, {"distance_Å": 1.2, "r²SCAN": 8.71, "LDA": 6.821, "PBE0": 8.878, "ωB97M-V": 8.868, "Hartree–Fock": 11.64, "MP2": 8.235, "CCSD(T)": 9.248, "ZBL": 21.08, "Kr–C": 21.28, "Molière": 29.24}, {"distance_Å": 1.3, "r²SCAN": 4.203, "LDA": 2.809, "PBE0": 4.421, "ωB97M-V": 4.421, "Hartree–Fock": 6.921, "MP2": 3.925, "CCSD(T)": 4.575, "ZBL": 15.05, "Kr–C": 15.08, "Molière": 20.58}, {"distance_Å": 1.4, "r²SCAN": 1.236, "LDA": -0.072, "PBE0": 1.48, "ωB97M-V": 1.466, "Hartree–Fock": 4.009, "MP2": 0.934, "CCSD(T)": 1.604, "ZBL": 10.89, "Kr–C": 10.78, "Molière": 14.58}, {"distance_Å": 1.5, "r²SCAN": -0.603, "LDA": -1.842, "PBE0": -0.339, "ωB97M-V": -0.366, "Hartree–Fock": 2.212, "MP2": -0.91, "CCSD(T)": -0.237, "ZBL": 7.978, "Kr–C": 7.774, "Molière": 10.37}, {"distance_Å": 1.6, "r²SCAN": -1.712, "LDA": -2.892, "PBE0": -1.433, "ωB97M-V": -1.473, "Hartree–Fock": 1.117, "MP2": -1.998, "CCSD(T)": -1.344, "ZBL": 5.911, "Kr–C": 5.64, "Molière": 7.417}], "closest_approach": {"about": "The turning point of a head-on collision with that energy in the centre-of-mass frame, by interpolating each method's energies.", "values": [{"energy_eV": 1, "distance_Å": {"r²SCAN": 1.41, "LDA": 1.358, "PBE0": 1.422, "ωB97M-V": 1.421, "MP2": 1.397, "CCSD(T)": 1.428, "ZBL": 2.272, "Kr–C": 2.164, "Molière": 2.219}, "formulas'_errors_in_%_of_r²SCAN's_distance": {"ZBL": 61.1, "Kr–C": 53.4, "Molière": 57.3}, "of_the_methods_but_Hartree–Fock": {"spread_in_%_of_r²SCAN's_distance": 5.0, "against_ZBL": "all stop the atoms closer together"}}, {"energy_eV": 3, "distance_Å": {"r²SCAN": 1.335, "LDA": 1.294, "PBE0": 1.343, "ωB97M-V": 1.343, "Hartree–Fock": 1.45, "MP2": 1.327, "CCSD(T)": 1.347, "ZBL": 1.84, "Kr–C": 1.801, "Molière": 1.875}, "formulas'_errors_in_%_of_r²SCAN's_distance": {"ZBL": 37.8, "Kr–C": 34.9, "Molière": 40.4}, "of_the_methods_but_Hartree–Fock": {"spread_in_%_of_r²SCAN's_distance": 4.0, "against_ZBL": "all stop the atoms closer together"}}, {"energy_eV": 10, "distance_Å": {"r²SCAN": 1.177, "LDA": 1.145, "PBE0": 1.18, "ωB97M-V": 1.18, "Hartree–Fock": 1.23, "MP2": 1.169, "CCSD(T)": 1.187, "ZBL": 1.427, "Kr–C": 1.423, "Molière": 1.511}, "formulas'_errors_in_%_of_r²SCAN's_distance": {"ZBL": 21.2, "Kr–C": 20.9, "Molière": 28.3}, "of_the_methods_but_Hartree–Fock": {"spread_in_%_of_r²SCAN's_distance": 3.5, "against_ZBL": "all stop the atoms closer together"}}, {"energy_eV": 30, "distance_Å": {"r²SCAN": 0.978, "LDA": 0.964, "PBE0": 0.979, "ωB97M-V": 0.98, "Hartree–Fock": 1.001, "MP2": 0.976, "CCSD(T)": 0.982, "ZBL": 1.1, "Kr–C": 1.104, "Molière": 1.193}, "formulas'_errors_in_%_of_r²SCAN's_distance": {"ZBL": 12.4, "Kr–C": 12.8, "Molière": 21.9}, "of_the_methods_but_Hartree–Fock": {"spread_in_%_of_r²SCAN's_distance": 1.8, "against_ZBL": "all stop the atoms closer together"}}, {"energy_eV": 100, "distance_Å": {"r²SCAN": 0.751, "LDA": 0.746, "PBE0": 0.751, "ωB97M-V": 0.752, "Hartree–Fock": 0.757, "MP2": 0.751, "CCSD(T)": 0.752, "ZBL": 0.791, "Kr–C": 0.796, "Molière": 0.867}, "formulas'_errors_in_%_of_r²SCAN's_distance": {"ZBL": 5.3, "Kr–C": 5.9, "Molière": 15.4}, "of_the_methods_but_Hartree–Fock": {"spread_in_%_of_r²SCAN's_distance": 0.8, "against_ZBL": "all stop the atoms closer together"}}, {"energy_eV": 300, "distance_Å": {"r²SCAN": 0.544, "LDA": 0.542, "PBE0": 0.544, "ωB97M-V": 0.544, "Hartree–Fock": 0.545, "MP2": 0.543, "CCSD(T)": 0.544, "ZBL": 0.558, "Kr–C": 0.563, "Molière": 0.601}, "formulas'_errors_in_%_of_r²SCAN's_distance": {"ZBL": 2.6, "Kr–C": 3.5, "Molière": 10.5}, "of_the_methods_but_Hartree–Fock": {"spread_in_%_of_r²SCAN's_distance": 0.4, "against_ZBL": "all stop the atoms closer together"}}, {"energy_eV": 1000, "distance_Å": {"r²SCAN": 0.3559, "LDA": 0.3554, "PBE0": 0.3559, "ωB97M-V": 0.356, "Hartree–Fock": 0.3564, "MP2": 0.3558, "CCSD(T)": 0.356, "ZBL": 0.3569, "Kr–C": 0.3587, "Molière": 0.3648}, "formulas'_errors_in_%_of_r²SCAN's_distance": {"ZBL": 0.3, "Kr–C": 0.8, "Molière": 2.5}, "of_the_methods_but_Hartree–Fock": {"spread_in_%_of_r²SCAN's_distance": 0.2, "against_ZBL": "all stop the atoms closer together"}}, {"energy_eV": 3000, "distance_Å": {"r²SCAN": 0.2181, "LDA": 0.2179, "PBE0": 0.2181, "ωB97M-V": 0.2182, "Hartree–Fock": 0.2183, "MP2": 0.2181, "CCSD(T)": 0.2182, "ZBL": 0.2195, "Kr–C": 0.2184, "Molière": 0.215}, "formulas'_errors_in_%_of_r²SCAN's_distance": {"ZBL": 0.6, "Kr–C": 0.1, "Molière": -1.4}, "of_the_methods_but_Hartree–Fock": {"spread_in_%_of_r²SCAN's_distance": 0.1, "against_ZBL": "all stop the atoms closer together"}}]}, "momentum_transfer_cross_section": {"about": "The classical scattering integral of 1 − cos θ over the impact area, at that energy in the centre-of-mass frame, by our own quadrature. A calculated curve counts only where it's positive, so the pair's attraction is left out. The nuclear stopping is the energy that the moving atom loses to one at rest, integrated over the impact area, and so is that area times half its loss in a head-on collision. It's for the elements' mean masses, and leaves out electronic stopping.", "values": [{"energy_eV": 100, "area_Å²": {"r²SCAN": 2.13, "LDA": 2.09, "PBE0": 2.13, "ωB97M-V": 2.13, "MP2": 2.13, "CCSD(T)": 2.14, "ZBL": 2.44, "Kr–C": 2.47, "Molière": 2.92}, "formulas'_errors_in_%_of_r²SCAN's_area": {"ZBL": 14.3, "Kr–C": 15.8, "Molière": 37.2}, "nuclear_stopping": {"Be on Rh": {"energy_in_the_laboratory_eV": 109, "eV_Å²": {"r²SCAN": 34.3, "ZBL": 39.2}}, "Rh on Be": {"energy_in_the_laboratory_eV": 1242, "eV_Å²": {"r²SCAN": 392.0, "ZBL": 448.0}}}}, {"energy_eV": 300, "area_Å²": {"r²SCAN": 1.19, "LDA": 1.18, "PBE0": 1.19, "ωB97M-V": 1.19, "MP2": 1.19, "CCSD(T)": 1.19, "ZBL": 1.26, "Kr–C": 1.28, "Molière": 1.5}, "formulas'_errors_in_%_of_r²SCAN's_area": {"ZBL": 6.1, "Kr–C": 7.8, "Molière": 26.1}, "nuclear_stopping": {"Be on Rh": {"energy_in_the_laboratory_eV": 326, "eV_Å²": {"r²SCAN": 57.6, "ZBL": 61.1}}, "Rh on Be": {"energy_in_the_laboratory_eV": 3726, "eV_Å²": {"r²SCAN": 658.0, "ZBL": 697.0}}}}, {"energy_eV": 1000, "area_Å²": {"r²SCAN": 0.537, "LDA": 0.536, "PBE0": 0.537, "ωB97M-V": 0.537, "MP2": 0.537, "CCSD(T)": 0.537, "ZBL": 0.549, "Kr–C": 0.558, "Molière": 0.606}, "formulas'_errors_in_%_of_r²SCAN's_area": {"ZBL": 2.2, "Kr–C": 3.8, "Molière": 12.7}, "nuclear_stopping": {"Be on Rh": {"energy_in_the_laboratory_eV": 1088, "eV_Å²": {"r²SCAN": 86.5, "ZBL": 88.4}}, "Rh on Be": {"energy_in_the_laboratory_eV": 12418, "eV_Å²": {"r²SCAN": 988.0, "ZBL": 1010.0}}}}, {"energy_eV": 3000, "area_Å²": {"r²SCAN": 0.226, "LDA": 0.226, "PBE0": 0.226, "ωB97M-V": 0.226, "MP2": 0.226, "CCSD(T)": 0.226, "ZBL": 0.225, "Kr–C": 0.226, "Molière": 0.226}, "formulas'_errors_in_%_of_r²SCAN's_area": {"ZBL": -0.3, "Kr–C": -0.2, "Molière": 0.1}, "nuclear_stopping": {"Be on Rh": {"energy_in_the_laboratory_eV": 3263, "eV_Å²": {"r²SCAN": 109.0, "ZBL": 109.0}}, "Rh on Be": {"energy_in_the_laboratory_eV": 37255, "eV_Å²": {"r²SCAN": 1250.0, "ZBL": 1240.0}}}}]}, "electronic_states": {"about": "In r²SCAN. The screening is the energy as a share of the bare nuclei's repulsion. The spin is the excess of electrons with one spin over those with the other, or 2S. Where S² is well over S(S + 1), the determinant mixes several spin states, and its spin needn't be the true ground state's. Other methods' spins are given where their lowest configuration's differs. A dipole is positive if the second atom's end is. The next configuration's energy is over the lowest's, and is given only where one that was run lies within 1 eV. It has to differ in its numbers of σ, π, δ or φ electrons, or of doubly filled orbitals.", "values": [{"distance_Å": 0.125, "screening": 0.401, "electrons": "21 σ, 20 π, 8 δ", "spin": 1, "S²": 0.76, "highest_filled_level_eV": -3.15, "dipole_D": -0.67, "next_configuration_eV": 0.47, "starts_tried": 5}, {"distance_Å": 0.15, "screening": 0.348, "electrons": "21 σ, 20 π, 8 δ", "spin": 1, "S²": 0.75, "highest_filled_level_eV": -3.15, "dipole_D": -0.71, "next_configuration_eV": 0.51, "starts_tried": 6}, {"distance_Å": 0.2, "screening": 0.273, "electrons": "21 σ, 20 π, 8 δ", "spin": 1, "S²": 0.75, "highest_filled_level_eV": -3.18, "dipole_D": -0.68, "next_configuration_eV": 0.6, "starts_tried": 6}, {"distance_Å": 0.25, "screening": 0.221, "electrons": "21 σ, 20 π, 8 δ", "spin": 1, "S²": 0.75, "highest_filled_level_eV": -3.31, "dipole_D": -0.47, "starts_tried": 6}, {"distance_Å": 0.3, "screening": 0.177, "electrons": "21 σ, 20 π, 8 δ", "spin": 1, "S²": 0.75, "highest_filled_level_eV": -3.49, "dipole_D": -0.32, "starts_tried": 6}, {"distance_Å": 0.35, "screening": 0.141, "electrons": "21 σ, 20 π, 8 δ", "spin": 1, "S²": 0.75, "highest_filled_level_eV": -3.53, "dipole_D": -0.38, "starts_tried": 6}, {"distance_Å": 0.4, "screening": 0.113, "electrons": "21 σ, 20 π, 8 δ", "spin": 1, "S²": 0.75, "highest_filled_level_eV": -3.52, "dipole_D": -0.49, "starts_tried": 6}, {"distance_Å": 0.45, "screening": 0.0911, "electrons": "21 σ, 20 π, 8 δ", "spin": 1, "S²": 0.75, "highest_filled_level_eV": -3.53, "dipole_D": -0.6, "starts_tried": 6}, {"distance_Å": 0.5, "screening": 0.0744, "electrons": "21 σ, 20 π, 8 δ", "spin": 1, "S²": 0.75, "highest_filled_level_eV": -3.55, "dipole_D": -0.7, "starts_tried": 6}, {"distance_Å": 0.6, "screening": 0.0511, "electrons": "21 σ, 20 π, 8 δ", "spin": 1, "S²": 0.75, "highest_filled_level_eV": -3.62, "dipole_D": -0.99, "starts_tried": 6}, {"distance_Å": 0.7, "screening": 0.0353, "electrons": "21 σ, 20 π, 8 δ", "spin": 1, "S²": 0.75, "highest_filled_level_eV": -3.65, "dipole_D": -1.6, "starts_tried": 6}, {"distance_Å": 0.8, "screening": 0.0239, "electrons": "21 σ, 20 π, 8 δ", "spin": 1, "S²": 0.75, "highest_filled_level_eV": -3.63, "dipole_D": -2.38, "starts_tried": 6}, {"distance_Å": 0.9, "screening": 0.0159, "electrons": "21 σ, 20 π, 8 δ", "spin": 1, "S²": 0.75, "highest_filled_level_eV": -3.78, "dipole_D": -2.07, "starts_tried": 6}, {"distance_Å": 1.0, "screening": 0.0103, "electrons": "21 σ, 20 π, 8 δ", "spin": 1, "S²": 0.75, "highest_filled_level_eV": -4.31, "dipole_D": -0.41, "starts_tried": 11}, {"distance_Å": 1.1, "screening": 0.00654, "electrons": "21 σ, 20 π, 8 δ", "spin": 1, "S²": 0.76, "highest_filled_level_eV": -4.85, "dipole_D": 0.59, "starts_tried": 11}, {"distance_Å": 1.2, "screening": 0.00403, "electrons": "21 σ, 20 π, 8 δ", "spin": 1, "S²": 0.78, "highest_filled_level_eV": -4.57, "dipole_D": 0.86, "next_configuration_eV": 0.26, "starts_tried": 14}, {"distance_Å": 1.3, "screening": 0.00211, "electrons": "22 σ, 20 π, 7 δ", "spin": 1, "S²": 0.77, "highest_filled_level_eV": -5.47, "dipole_D": 1.07, "next_configuration_eV": 0.39, "starts_tried": 14}, {"distance_Å": 1.4, "screening": 0.000668, "electrons": "22 σ, 20 π, 7 δ", "spin": 1, "S²": 0.78, "highest_filled_level_eV": -5.48, "dipole_D": 1.14, "next_configuration_eV": 0.66, "starts_tried": 13}, {"distance_Å": 1.5, "screening": -0.000349, "electrons": "22 σ, 20 π, 7 δ", "spin": 1, "S²": 0.8, "highest_filled_level_eV": -5.34, "dipole_D": 1.14, "next_configuration_eV": 0.73, "starts_tried": 14}, {"distance_Å": 1.6, "screening": -0.00106, "electrons": "22 σ, 20 π, 7 δ", "spin": 1, "S²": 0.83, "highest_filled_level_eV": -5.18, "dipole_D": 1.11, "next_configuration_eV": 0.74, "starts_tried": 14}]}, "convergence_with_the_basis": [{"distance_Å": 0.2, "r²SCAN_eV": {"double_zeta": 3549.6, "triple_zeta": 3538.8, "quadruple_zeta": 3537.8}, "triple_over_quadruple_in_%": 0.0}, {"distance_Å": 0.5, "r²SCAN_eV": {"double_zeta": 387.9, "triple_zeta": 385.8, "quadruple_zeta": 385.5}, "triple_over_quadruple_in_%": 0.1}, {"distance_Å": 1.0, "r²SCAN_eV": {"double_zeta": 27.3, "triple_zeta": 26.69, "quadruple_zeta": 26.63}, "triple_over_quadruple_in_%": 0.2}, {"distance_Å": 1.3, "r²SCAN_eV": {"double_zeta": 4.379, "triple_zeta": 4.203, "quadruple_zeta": 4.188}, "triple_over_quadruple_in_%": 0.4}], "against_VASP": {"about": "How close VASP's PAW files can come. These are other runs than those above: r²SCAN without spin and with Fermi smearing of 0.3 eV, for the pair and its atoms, so that both codes treat spin and occupations alike. The values are free energies. VASP had its PBE-made files, a cubic box of 11 Å and the stated cutoff. Its error is against PySCF with all electrons, and includes those of its frozen cores, its overlapping spheres, its cutoff and its box, and that of PySCF's basis. The box's reached 3.5% in tests with Cs, at 3 eV. VASP's error is given as a percentage only where the all-electron repulsion is over 3 eV. A null is a run that didn't converge or finish, as VASP's may not where its spheres overlap far.", "values": [{"distance_Å": 0.6, "all_electrons_eV": 220.6, "VASP_eV": {"Be and Rh at 400 eV": 102.9, "Be_sv and Rh_pv at 400 eV": 287.1, "Be_sv_GW and Rh_sv_GW at 900 eV": 277.3}, "error_in_%": {"Be and Rh at 400 eV": -53.3, "Be_sv and Rh_pv at 400 eV": 30.1, "Be_sv_GW and Rh_sv_GW at 900 eV": 25.7}}, {"distance_Å": 0.7, "all_electrons_eV": 130.6, "VASP_eV": {"Be and Rh at 400 eV": 65.63, "Be_sv and Rh_pv at 400 eV": 167.6, "Be_sv_GW and Rh_sv_GW at 900 eV": 152.4}, "error_in_%": {"Be and Rh at 400 eV": -49.8, "Be_sv and Rh_pv at 400 eV": 28.3, "Be_sv_GW and Rh_sv_GW at 900 eV": 16.7}}, {"distance_Å": 0.8, "all_electrons_eV": 77.43, "VASP_eV": {"Be and Rh at 400 eV": 42.5, "Be_sv and Rh_pv at 400 eV": 92.54, "Be_sv_GW and Rh_sv_GW at 900 eV": 86.22}, "error_in_%": {"Be and Rh at 400 eV": -45.1, "Be_sv and Rh_pv at 400 eV": 19.5, "Be_sv_GW and Rh_sv_GW at 900 eV": 11.3}}, {"distance_Å": 0.9, "all_electrons_eV": 45.6, "VASP_eV": {"Be and Rh at 400 eV": 27.36, "Be_sv and Rh_pv at 400 eV": 49.0, "Be_sv_GW and Rh_sv_GW at 900 eV": 49.54}, "error_in_%": {"Be and Rh at 400 eV": -40.0, "Be_sv and Rh_pv at 400 eV": 7.5, "Be_sv_GW and Rh_sv_GW at 900 eV": 8.6}}, {"distance_Å": 1.0, "all_electrons_eV": 26.5, "VASP_eV": {"Be and Rh at 400 eV": 17.44, "Be_sv and Rh_pv at 400 eV": 25.96, "Be_sv_GW and Rh_sv_GW at 900 eV": 28.28}, "error_in_%": {"Be and Rh at 400 eV": -34.2, "Be_sv and Rh_pv at 400 eV": -2.1, "Be_sv_GW and Rh_sv_GW at 900 eV": 6.7}}, {"distance_Å": 1.1, "all_electrons_eV": 15.12, "VASP_eV": {"Be and Rh at 400 eV": 10.9, "Be_sv and Rh_pv at 400 eV": 14.24, "Be_sv_GW and Rh_sv_GW at 900 eV": 15.87}, "error_in_%": {"Be and Rh at 400 eV": -27.9, "Be_sv and Rh_pv at 400 eV": -5.8, "Be_sv_GW and Rh_sv_GW at 900 eV": 5.0}}, {"distance_Å": 1.2, "all_electrons_eV": 8.173, "VASP_eV": {"Be and Rh at 400 eV": 6.413, "Be_sv and Rh_pv at 400 eV": 7.965, "Be_sv_GW and Rh_sv_GW at 900 eV": 8.522}, "error_in_%": {"Be and Rh at 400 eV": -21.5, "Be_sv and Rh_pv at 400 eV": -2.5, "Be_sv_GW and Rh_sv_GW at 900 eV": 4.3}}, {"distance_Å": 1.3, "all_electrons_eV": 3.748, "VASP_eV": {"Be and Rh at 400 eV": 3.168, "Be_sv and Rh_pv at 400 eV": 4.065, "Be_sv_GW and Rh_sv_GW at 900 eV": 3.947}, "error_in_%": {"Be and Rh at 400 eV": -15.5, "Be_sv and Rh_pv at 400 eV": 8.5, "Be_sv_GW and Rh_sv_GW at 900 eV": 5.3}}, {"distance_Å": 1.4, "all_electrons_eV": 0.898, "VASP_eV": {"Be and Rh at 400 eV": 0.787, "Be_sv and Rh_pv at 400 eV": 1.332, "Be_sv_GW and Rh_sv_GW at 900 eV": 1.019}}, {"distance_Å": 1.5, "all_electrons_eV": -0.9, "VASP_eV": {"Be and Rh at 400 eV": -0.881, "Be_sv and Rh_pv at 400 eV": -0.59, "Be_sv_GW and Rh_sv_GW at 900 eV": -0.826}}, {"distance_Å": 1.6, "all_electrons_eV": -1.99, "VASP_eV": {"Be and Rh at 400 eV": -1.957, "Be_sv and Rh_pv at 400 eV": -1.826, "Be_sv_GW and Rh_sv_GW at 900 eV": -1.946}}, {"distance_Å": 1.8, "all_electrons_eV": -2.893, "VASP_eV": {"Be and Rh at 400 eV": -2.881, "Be_sv and Rh_pv at 400 eV": -2.862, "Be_sv_GW and Rh_sv_GW at 900 eV": -2.87}}]}, "run_times": ["a free atom's levels in PySCF, in r²SCAN and then Hartree–Fock, to choose its frozen core, 2 runs (1 atoms): 2 to 23 s each on 16 vCPUs (AMD EPYC).", "all-electron runs of a free atom in PySCF: a search of its configurations in r²SCAN, and then LDA, PBE0, ωB97M-V, Hartree–Fock, MP2 and CCSD(T), 2 runs (1 atoms): 8 to 180 s each on 16 vCPUs (AMD EPYC).", "all-electron runs of the pair at each distance in PySCF: a search of its configurations in r²SCAN, and then LDA, PBE0, ωB97M-V, Hartree–Fock, MP2 and CCSD(T) (2 atoms): 1,180 s on 32 vCPUs (AMD EPYC).", "a search of the pair's configurations, in all-electron Hartree–Fock in PySCF (2 atoms): 519 s on 16 vCPUs (AMD EPYC).", "all-electron runs of a free atom in PySCF, from each high-spin filling of its s and d orbitals: r²SCAN, LDA, PBE0, ωB97M-V, Hartree–Fock, MP2 and CCSD(T) (1 atoms): 327 s on 16 vCPUs (Intel Xeon).", "all-electron r²SCAN single points without spin in PySCF, of the pair and its atoms (2 atoms): 59 s on 16 vCPUs (AMD EPYC)."]}